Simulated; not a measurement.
{"formula": "Hf2FeGa3", "space_group": "P6_3/mmc", "property": "magnetic ground state among collinear orders", "method": {"name": "r²SCAN", "program": "dft", "known_error": "On metals of V to Ni other than oxides and halides in our tests, it told rightly whether a magnet has a net moment or is an antiferromagnet in 82 of 96, made strong magnets' net moments 14% too large on average, and gave moments to 13 of 22 that have no magnetic order. Its competing phases and elements may have used any of our builds. Put on one zero, their energies agreed within 0.13 meV per atom in nine of ten, but about one magnetic run in fifty ended in another state."}, "notes": ["The moments are spins alone, and a site's is that within a sphere whose radius is about 0.4 of its atom's shortest bond.", "The values with spin–orbit coupling rest on a further run, with no atom moved and the spins started along c. All the others leave it out.", "r²SCAN puts the magnetic metals Cr, Fe and Co too low in energy beside many of their compounds, so one that has been made can seem unstable, most of all where that element is among its competing phases.", "Plain r²SCAN's moments in the antiferromagnetic metals that we tested were about right where the measured ones are large, but 1 to 2 μB too high where those are about 2 μB or less. Plain r²SCAN also gives moments, small or large, to many metals that have no magnetic order."], "caution": "Some of these results are doubtful; see the notes after them.", "values": {"magnetic_order": "antiferromagnetic", "kind_of_order_is_decided_in_this_method": true, "net_moment_μB_per_formula_unit": 0.0, "site_moments_μB": {"Hf": [0.07, -0.07], "Fe": [2.49, -2.49]}, "with_spin_orbit": {"sizes_of_spin_moments_μB": {"Fe": 2.48}}, "without_it_on_the_same_k_points": {"sizes_of_spin_moments_μB": {"Fe": 2.48}}, "list_of_orders": [{"order": "the ground state's order (spins opposed in all of the Fe–Fe pairs at 4.15 Å and 2/3 at 5.17 Å)", "energy_meV_per_magnetic_atom": -158}, {"order": "spins opposed in half of the Fe–Fe pairs at 4.15 Å and 2/3 at 5.17 Å", "energy_meV_per_magnetic_atom": -114}, {"order": "spins opposed in all of the Fe–Fe pairs at 4.15 Å and none at 5.17 Å", "energy_meV_per_magnetic_atom": -95}, {"order": "spins opposed in none of the Fe–Fe pairs at 4.15 Å and 2/3 at 5.17 Å", "energy_meV_per_magnetic_atom": -80}, {"order": "parallel spins", "energy_meV_per_magnetic_atom": 0}]}, "structure": {"cell": {"a": 5.163, "c": 8.311}, "sites": [["Hf", "4f", "1/3", "2/3", 0.0587], ["Fe", "2a", 0, 0, 0], ["Ga", "6h", 0.8319, 0.6638, 0.25]], "relaxed_in": "r²SCAN", "starting_structure": "a calculated one from the Alexandria database"}, "ground_state": {"method": "r²SCAN", "program": "dft", "energy_above_hull_meV_per_atom": 34}, "notes_on_the_results": {"notes": ["By their coarse meshes of k-points, the list's energies can be several meV off.", "Spins are opposed in all of the Fe–Fe pairs at 4.16 Å and in 2/3 at 5.16 Å. The spins form alternating (102) layers, 3.0 Å apart.", "This is the lowest state found from 12 collinear starts. The list's distances and energies, per Fe, are from rougher runs with fewer k-points, on the structure relaxed from parallel spins. With the two compared states relaxed and with the full k-points, this state lies 159 meV per Fe below parallel spins. The list leaves out further states, from −28 up.", "By our own fit to the orders' energies, the couplings compete. So a non-collinear order, which this search leaves out, is likely to be lower."]}}